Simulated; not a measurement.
{"formula": "CaPtIn2", "space_group": "Cmcm", "property": "electron–phonon coupling and superconductivity", "method": {"name": "Harmonic phonons and their coupling to the electrons by linear response in PBEsol, with spin–orbit coupling, and then the isotropic Eliashberg equations, with an assumed μ* of 0.13, the conventional value (arXiv:cond-mat/9604124), which we take at the phonons' root mean square energy", "program": "dft", "known_error": "In our tests on 11 heavy superconductors it gave 0.4 to 3.4 times the measured transition temperatures, and typically 0.8 times."}, "notes": ["The mesh of phonons stands for a supercell 13 Å wide. The electrons' smearing of 0.4 eV, with which the phonons were calculated, can hide a weak charge-density wave. For the sums over the Fermi surface, the phonons and their coupling were interpolated onto a much denser mesh.", "With an eighth of the points on the mesh for the Fermi surface, λ comes out within 1%. The full mesh's density of states is within 3% of the converged one. The phonons' own mesh wasn't refined. At q = (0, 0, 0.5), q = (0, 1, 0.5) and q = (0.5, 0.5, 0) in the reciprocal axes of the cell that is given, where a distortion would double the primitive cell, the phonons are merely interpolated, so an instability there could be missed.", "A transition temperature of zero means that none was found down to 0.1 K.", "It's in PBEsol since we don't run r²SCAN's linear response with spin–orbit coupling."], "caution": "Some of these results are doubtful; see the notes after them.", "structure": {"cell": {"a": 4.425, "b": 10.468, "c": 7.831}, "sites": [["Ca", "4c", 0, 0.0669, 0.25], ["Pt", "4c", 0, 0.783, 0.25], ["In", "8f", 0, 0.3554, 0.0521]], "relaxed_in": "r²SCAN", "starting_structure": "a calculated one from the Materials Project"}, "values": {"electron_phonon_coupling_lambda": 0.29, "lambda_by_the_element_that_moves": {"Ca": 0.05, "Pt": 0.09, "In": 0.15}, "three_lowest_branches_share_of_lambda_percent": 27, "most_strongly_coupled_share_of_the_zone_that_gives_half_of_lambda_percent": 46, "superconducting_temperature_K": 0.0, "superconducting_temperature_at_other_mu_star_K": {"0.10": 0, "0.16": 0}, "superconducting_temperature_anisotropic_K": 0.0, "sommerfeld_coefficient_with_phonon_enhancement_mJ_per_K2_per_mol_of_formula_units": 5.1, "states_of_both_spins_at_fermi_level_per_eV_per_atom": 0.42, "plasma_energy_eV": 4.5, "root_mean_square_fermi_speed_1e6_m_per_s": 0.64, "coupling_weighted_logarithmic_mean_phonon_energy_meV": 11, "coupling_weighted_root_mean_square_phonon_energy_meV": 14, "lambda_times_mean_square_phonon_energy_meV2": 54, "phonon_energy_below_which_half_of_lambda_lies_meV": 12, "highest_phonon_energy_meV": 25}, "ground_state": {"method": "r²SCAN", "program": "dft", "energy_above_hull_meV_per_atom": 0, "magnetic_order": "none"}, "notes_on_the_results": {"notes": ["The values aren't for the structure given, but for the one to which it relaxes again in PBEsol without spin–orbit coupling, where its volume is 2.3% smaller."]}, "run_times": {"this_property": ["PBEsol single point, 2 runs (8 atoms): 5 s (75 k-points) and 15 s (540 k-points) on 4 vCPUs (AMD EPYC).", "PBEsol relaxation (8 atoms, 240 k-points, 5 steps): 17 s on 4 vCPUs (AMD EPYC).", "PBEsol relaxation (8 atoms, 540 k-points, 4 steps): 13 s on 16 vCPUs (AMD EPYC).", "PBEsol+SOC DFPT electron–phonon coupling with its ground state, Boltzmann resistivity and Eliashberg equations (8 atoms, 324 k-points, 12-point q-mesh, 6,144-point fine k- and q-mesh): 3.7 h on 60 vCPUs (Intel Xeon).", "Together these used 224 vCPU-hours."]}}